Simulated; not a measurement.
{"formula": "V2NiIr9", "space_group": "P4/mmm", "property": "magnetic moments under pressure", "method": {"name": "r²SCAN, from cells of slightly less and more volume with the shape and atoms relaxed, at 0 K", "program": "dft", "known_error": "In our tests of r²SCAN on three strongly magnetic metals, the net moment's fall with pressure was within 12% of the measured one in two of them, but three times too small in YFe₂, and in 29 crystals whose d ln m/d ln V was 1 or more, another meta-GGA found no magnetic order in half, and typically differed by a factor of two in the rest."}, "notes": ["The values leave out spin–orbit coupling."], "caution": "The crystal's structure or ground state is in some doubt; see the notes after the results.", "values": {"log_moment_slope_with_log_volume": 9.57, "hydrostatic_bulk_modulus_GPa": 335}, "structure": {"cell": {"a": 3.8, "c": 11.386}, "sites": [["V", "2g", 0, 0, 0.3274], ["Ni", "1a", 0, 0, 0], ["Ir", "1c", 0.5, 0.5, 0], ["Ir", "2e", 0, 0.5, 0.5], ["Ir", "2h", 0.5, 0.5, 0.3339], ["Ir", "4i", 0, 0.5, 0.1687]], "relaxed_in": "r²SCAN", "starting_structure": "a calculated one from the Alexandria database"}, "ground_state": {"method": "r²SCAN", "program": "dft", "energy_above_hull_meV_per_atom": 29, "magnetic_order": "antiferromagnetic", "kind_of_order_is_decided_in_this_method": false}, "notes_on_the_results": {"notes": ["With 2% less and more volume (steps of 0.02 in ln V), and the shape and atoms relaxed, in the same magnetic order, the pressure changes by +7.03 and −6.37 GPa, which is a bulk modulus of 335 GPa. Each 1% of volume changes a by 0.34% and c by 0.32%.", "The integral of the spin density's size, which is 0.06 μB per atom, changes by −21.38% when squeezed and by +16.92% when stretched, so d ln m/d ln V is 9.57.", "The remaining notes are on the crystal's structure and ground state.", "The magnetic order is undecided, since the lowest states are too close to rank with confidence. DFT often gives a metal weak moments that the real one lacks, so this one's may not be real."]}, "run_times": {"this_property": ["r²SCAN relaxation in a fixed cell, 6 runs (24 atoms, 320 k-points, spin-polarised): from 47 s (1 step) to 3.8 min (3 steps) on 16 vCPUs, summing to 13 min."]}}